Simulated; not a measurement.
{"property": "adsorption energy", "adsorbate": "CH4", "adsorbate_name": "methane", "adsorbate_formula": "CH4", "surface": "bare TaC(100)", "series": ["Adsorption of the hydrides of C, N, O and F on bare TaC(100), changing the element", "Adsorption of CH4 on the bare (100) faces of cubic nitrides and carbides, changing the compound"], "definition": "The energy of the slab with one adsorbate, less those of the relaxed clean slab and the free adsorbate, so that a negative one means binding. It has no zero-point, thermal or spin–orbit term.", "method": "Plane-wave PAW DFT, with a dipole correction and Gaussian smearing of 0.2 eV, extrapolated to none. r²SCAN+rVV10 relaxed the slabs at a cutoff of 570 eV with a shifted 3×3 mesh, and their energies are single points with a shifted 4×4 mesh. rev-vdW-DF2 and vdW-DF2 each relaxed the lowest structure and its references again, with no search of its own (so a looser form may be lower in it) and with the slab scaled to its own lattice, at 510 eV (570 for vdW-DF2). The free adsorbate is in a box, at Γ with 0.01 eV of smearing. The DFT code's cutoffs are the middle of a smooth edge, and its single points have its search for lower electronic states. The slab's runs have no spin.", "slab": "The slab was cut from the bulk crystal, with 4 atomic layers. The lowest 2 are held at the bulk's places. Its cell has 52 Ta and 52 C, and one adsorbate on one side, which is 0.78 per nm².", "search": "The learned potential PET-MAD with D3 and another learned potential proposed poses from 208 starts and 48 further moves. DFT took a few steps in 10 trials, and went on to relax 4. The search was for the whole molecule, and didn't look for its reactions, whose products may lie much lower. Starts were put in contact, so a barrier may lie between the gas and a structure here.", "known_errors": "Against 5 measured energies of small molecules on RuO₂, IrO₂ and TiN, r²SCAN+rVV10 failed our check. It missed them by 0.47 eV on average (41% of their mean), mostly binding too strongly. The other methods' errors in the energies were 31% in rev-vdW-DF2, 17% in vdW-DF2 and 36% in RPBE. Against the RPA on its own structures, on Cu, Ru, Mo and TiN, r²SCAN+rVV10 bound molecules more strongly by 0.42 eV on average (44%, in 38 cases), and atoms and radicals by 0.45 eV (12%, in 17). rev-vdW-DF2 did so by 21% and 13%. In 70 random cases, two searches that were at least as thorough as this one differed by over 0.05 eV in five (by up to 1.2 eV, or about 50%), and in a sixth only one of them found a minimum with the molecule whole. So a lower structure is missed in a few per cent or more. In 25 cases, 1.3 to 2 times the area moved the energy by 0.02 eV on average (1%), and 0.19 at most. On ten metallic faces two more held layers moved CO's and O's energies by 0.06 eV on average (2%), and by 0.13 at most.", "adsorption_energy_eV": {"r²SCAN+rVV10": -0.22, "rev-vdW-DF2": -0.17, "vdW-DF2": -0.14}, "agreement": "The 3 functionals agree on the sign. They span 0.08 eV, or 36% of r²SCAN+rVV10's value.", "in_r²SCAN+rVV10": {"geometry": {"about": "A bond here is a distance within 0.4 Å of the sum of two covalent radii, or 0.3 Å with H.", "binding": "No atom of it is within bonding distance of the surface, and it has no ordinary hydrogen bond.", "pair_that_comes_nearest_to_a_bond_ang": {"adsorbate H to surface Ta": 2.73}, "height_of_its_lowest_C_over_the_outermost_C_and_Ta_ang": 3.11, "its_most_changed_bonds_free_and_adsorbed_ang": {"C–H": [[1.088, 1.093], [1.088, 1.093], [1.087, 1.088], [1.087, 1.088]]}, "largest_move_in_the_slab_but_for_H_ang": {"Ta": 0.01}, "shortest_distance_to_its_periodic_images_ang": 9.59}, "parts_of_the_energy_eV": {"straining_the_slab": 0.01, "straining_the_adsorbate": 0.01, "joining_the_two_in_those_shapes": -0.24}, "rVV10's_term_within_the_whole_eV": -0.14, "bader_charges_e": {"net_on_the_adsorbate's_atoms": -0.03}, "dipole_of_the_free_adsorbate_debye": 0.0, "work_function_clean_and_covered_eV": [3.62, 3.47], "d_band_centre_of_the_clean_site_from_the_fermi_level_eV": {"Ta": 0.38}, "vibrations": {"about": "Harmonic and unscaled. The slab is fixed. Modes against the surface are rough, and those under 100 cm⁻¹ aren't listed.", "free_per_cm": [3151, 3149, 3149, 3031, 1561, 1561, 1326, 1325, 1325], "adsorbed_per_cm": [3149, 3111, 3083, 2983, 1562, 1544, 1333, 1328, 1279, 163, 126], "change_of_zero_point_energy_on_adsorption_eV": 0.02}, "structure": {"about": "In Å, from the slab's nearest atom, with z along the outward normal.", "cell_ang": [[11.354, 0.0, 0.0], [0.0, 11.354, 0.0], [0.0, 0.0, 24.0]], "adsorbate": ["C 0.00 0.00 3.19", "H 0.88 0.18 3.80", "H 0.18 -0.88 2.57", "H -0.17 0.89 2.57", "H -0.87 -0.17 3.80"], "nearest_atoms_of_the_slab": ["Ta 0.00 0.00 0.00", "C -0.44 2.19 0.16", "C 0.44 -2.19 0.16", "C 2.18 0.44 0.17", "C -2.19 -0.44 0.17", "Ta 1.75 2.62 -0.01", "Ta 2.62 -1.75 -0.01", "Ta -2.62 1.75 -0.01", "Ta -1.75 -2.62 -0.01", "Ta -0.87 4.37 -0.01"]}}, "as_the_other_functionals_relaxed_it": {"rev-vdW-DF2": {"lattice_longer_by_percent": 0.2, "distance_from_its_H_to_Ta_ang": 2.85}, "vdW-DF2": {"lattice_longer_by_percent": 2.3, "distance_from_its_H_to_Ta_ang": 3.25}}, "orbital_levels_from_the_vacuum_eV": {"about": "An empty level within 1.2 eV of the vacuum is left out.", "r²SCAN+rVV10": {"free_adsorbate": {"highest_filled": -9.78}}}, "runs_below": "They are those on the slab with its adsorbate, and any that ran out of memory. The references' had like inputs, and are left out with their warnings. The first steps were stopped after six on purpose, which the DFT code can call a failure.", "run_times": ["run in the DFT code that needed more memory, 11 runs: 237 to 610 s each on 8 vCPUs (AMD EPYC, Intel Xeon).", "relaxations with a learned potential, and not DFT (109 atoms): 13 s on one shared H100.", "search for poses with the learned potential PET-MAD-S 1.6.0 and D3 (109 atoms): 482 s on 16 vCPUs (Intel Xeon).", "r²SCAN+rVV10 first steps from several poses in the DFT code, 3 runs (109 atoms): 858 to 2,734 s each on 16 vCPUs (AMD EPYC, Intel Xeon).", "r²SCAN+rVV10 relaxation, 3 runs (109 atoms): 588 to 1,654 s each on 16 vCPUs (AMD EPYC, Intel Xeon).", "r²SCAN+rVV10 forces at displaced structures, for vibrations, in the DFT code (109 atoms): 4,090 s on 16 vCPUs (AMD EPYC).", "run in the DFT code that needed more memory, 2 runs: 706 to 828 s each on 16 vCPUs (AMD EPYC).", "r²SCAN+rVV10 single point (109 atoms): 329 s on 32 vCPUs (AMD EPYC).", "rev-vdW-DF2 relaxation (109 atoms): 1,563 s on 8 vCPUs (Intel Xeon).", "rev-vdW-DF2 single point (109 atoms): 198 s on 16 vCPUs (Intel Xeon).", "vdW-DF2 relaxation (109 atoms): 839 s on 16 vCPUs (AMD EPYC).", "vdW-DF2 single point (109 atoms): 421 s on 16 vCPUs (Intel Xeon)."]}